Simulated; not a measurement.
{"formula": "FeAsSe", "space_group": "P2_1", "property": "orbital make-up of the electronic states", "method": {"name": "r²SCAN, with Löwdin's projections of the states", "program": "our DFT code", "known_error": "In our tests on 61 crystals, our DFT code and VASP agreed within 0.05 eV on a centre and 1 point on a share nine times in ten, but another choice of orbitals often changes a share by 10 to 60% of itself, and typically moves a centre by 0.1 eV, or by 0.3 for an early metal's d and 0.7 for a metal's p."}, "notes": ["Our DFT code projects the states on free atoms' orbitals, made orthogonal by Löwdin's method, and our own script averages over energy, so counts and shares are approximate.", "A shell's centre is the mean energy of the middle 80% of its filled states, over all its element's atoms, and its marks are the means around their 10% and 90% points. Its count includes its share of the bonds, so a formally empty shell has one too.", "Energies are from the valence-band top, and states are counted down to −12 eV, or −17 for As 4s, As 4p and Se 4p. A shell may have gaps between its marks, so its centre is a mean and needn't be a level. Weight in a distant band can pull a mark far out, and the centre too.", "The shares of the highest filled and the lowest empty state are means over any states that are degenerate with them. Those within 0.3 eV can differ, since a flatter band nearby can outweigh that state.", "The rest of the states lies in shells that aren't named, such as most elements' outer s, or in no orbital, as between the atoms. Most metals' empty p shells aren't projected on, so their neighbours' counts and shares take in part of that weight.", "These states are calculated without spin–orbit coupling, which would split Se 4p."], "values": {"filled_shells": {"Fe 3d": {"electrons_per_atom": 7.0, "centre_eV": -1.36, "lower_mark_eV": -3.8, "upper_mark_eV": -0.3}, "As 4s": {"electrons_per_atom": 1.7, "centre_eV": -10.72, "lower_mark_eV": -13.2, "upper_mark_eV": -6.5}, "As 4p": {"electrons_per_atom": 3.4, "centre_eV": -3.33, "lower_mark_eV": -7.5, "upper_mark_eV": -1.0}, "Se 4p": {"electrons_per_atom": 4.3, "centre_eV": -4.08, "lower_mark_eV": -7.0, "upper_mark_eV": -1.4}}, "shares_within_0.3_eV_of_the_valence_band_top_percent": {"Fe 3d": 83, "Se 4p": 7, "As 4p": 7, "the rest": 3}, "shares_within_0.3_eV_of_the_conduction_band_bottom_percent": {"Fe 3d": 72, "Se 4p": 14, "As 4p": 9, "As 4s": 2, "the rest": 4}, "shares_of_the_highest_filled_state_percent": {"Fe 3d": 72, "Se 4p": 13, "As 4p": 11, "As 4s": 1, "the rest": 4}, "shares_of_the_lowest_empty_state_percent": {"Fe 3d": 72, "Se 4p": 13, "As 4p": 12, "the rest": 3}}, "structure": {"cell": {"a": 5.914, "b": 5.842, "c": 5.967, "beta": 113.57}, "sites": [["Fe", "2a", 0.2234, 0, 0.4619], ["Fe", "2a", 0.2267, 0.4971, 0.9604], ["As", "2a", 0.1516, 0.1418, 0.0797], ["As", "2a", 0.3518, 0.6364, 0.3767], ["Se", "2a", 0.157, 0.3691, 0.5752], ["Se", "2a", 0.3497, 0.874, 0.8803]], "relaxed_in": "r²SCAN", "starting_structure": "a calculated one from the Open Quantum Materials Database"}, "ground_state": {"method": "r²SCAN", "program": "our DFT code", "energy_above_hull_meV_per_atom": 62, "magnetic_order": "none"}, "notes_on_the_results": {"notes": ["The remaining notes are on the crystal's structure and ground state.", "At its size, the gap in r²SCAN is typically 20 to 40% too narrow, by our tests, and can be under half the real one."]}, "run_times": {"this_property": ["Our DFT code, r²SCAN single point with density of states (12 atoms, 180 k-points, 10×10×10 k-mesh for the density of states): 73 s on 16 vCPUs (AMD EPYC)."]}}